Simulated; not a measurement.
{"formula": "K3B3O4(OH)4·2H2O", "space_group": "Cmc2_1", "property": "dielectric response", "method": {"name": "r²SCAN perturbation theory, at 0 K", "program": "dft"}, "notes": ["Harmonic stretches of bonds to H lie several per cent above the real ones.", "Any group that turns in the real crystal, and would add to the static permittivity, is held here in one orientation.", "The indices and the reflectance, at normal incidence, hold well below the gap and above the vibrations, and the polarisability is by Clausius and Mossotti's relation. A single permittivity is a mean over directions, and the single index and the reflectance follow from the mean electronic permittivity. The principal indices are listed lowest first, and the birefringence is their spread.", "Tensors have x along a and y in the plane of a and b, and a Born tensor is that of the atom at its site's listed position, with a row for each direction of the field. An element's sites are numbered in the structure's order.", "The listed frequencies are harmonic, at Γ and transverse, with each degenerate set given once. Stability away from Γ wasn't calculated.", "The static permittivity is for a cell that keeps its shape, so it leaves out any part from a piezoelectric strain.", "The remaining notes are on the crystal's structure and ground state.", "The gap in r²SCAN is typically 20 to 30% too narrow, by our tests."], "values": {"static_permittivity": 6.26, "electronic_permittivity": 2.32, "ionic_permittivity": 3.94, "refractive_index": 1.52, "principal_refractive_indices": [1.494, 1.536, 1.539], "birefringence": 0.044, "reflectance_below_the_gap": 0.043, "electronic_polarisability_Å3_per_formula_unit": 17.4, "static_permittivity_tensor": [[6.16, 0, 0], [0, 6.44, 0], [0, 0, 6.18]], "electronic_permittivity_tensor": [[2.37, 0, 0], [0, 2.36, 0], [0, 0, 2.23]], "born_charges_e": [{"site": "K1", "mean": 1.17, "tensor": [[1.07, 0, 0], [0, 1.16, 0.13], [0, 0.11, 1.28]]}, {"site": "K2", "mean": 1.19, "tensor": [[1.21, -0.09, -0.02], [-0.08, 1.18, -0.01], [-0.01, -0.02, 1.19]]}, {"site": "H1", "mean": 0.54, "tensor": [[0.47, -0.03, -0.27], [-0.07, 0.34, 0.15], [-0.31, 0.14, 0.82]]}, {"site": "H2", "mean": 0.7, "tensor": [[1.06, -0.53, 0.33], [-0.58, 0.61, -0.28], [0.29, -0.23, 0.43]]}, {"site": "H3", "mean": 0.6, "tensor": [[0.28, -0.01, -0.05], [-0.08, 1.17, 0.17], [-0.06, 0.11, 0.34]]}, {"site": "H4", "mean": 0.55, "tensor": [[0.86, 0.25, 0.11], [0.26, 0.42, 0.04], [0.08, 0.02, 0.36]]}, {"site": "B1", "mean": 1.88, "tensor": [[2.25, 0, 0], [0, 2.77, 0.76], [0, 0.88, 0.64]]}, {"site": "B2", "mean": 2.23, "tensor": [[2.36, -0.24, 0.02], [-0.17, 2.2, -0.02], [0.07, -0.17, 2.14]]}, {"site": "O1", "mean": -1.6, "tensor": [[-2.2, 0, 0], [0, -1.38, -0.13], [0, -0.05, -1.21]]}, {"site": "O2", "mean": -1.83, "tensor": [[-1.75, 0, 0], [0, -2.23, -0.33], [0, -0.4, -1.52]]}, {"site": "O3", "mean": -1.56, "tensor": [[-1.68, 0.49, -0.14], [0.48, -2.05, 0.35], [-0.19, 0.43, -0.94]]}, {"site": "O4", "mean": -1.38, "tensor": [[-1.17, 0.05, -0.09], [0.06, -1.09, 0.02], [-0.06, 0.01, -1.86]]}, {"site": "O5", "mean": -1.29, "tensor": [[-1.48, 0.14, -0.04], [0.24, -1.49, 0.14], [-0.04, 0.11, -0.91]]}, {"site": "O6", "mean": -1.4, "tensor": [[-1.6, 0.19, 0.32], [0.14, -1.46, -0.09], [0.25, -0.05, -1.15]]}], "infrared_active_frequencies_cm-1": [54, 70, 84, 89, 94, 95, 102, 105, 114, 119, 119, 120, 131, 135, 142, 143, 152, 152, 165, 168, 168, 173, 177, 194, 203, 210, 211, 220, 222, 238, 246, 268, 274, 279, 343, 364, 365, 369, 388, 391, 412, 430, 436, 477, 488, 504, 541, 567, 569, 608, 624, 627, 711, 713, 728, 729, 765, 793, 802, 804, 824, 839, 852, 856, 876, 881, 898, 902, 915, 919, 928, 932, 940, 969, 972, 994, 1004, 1009, 1032, 1038, 1047, 1054, 1074, 1156, 1233, 1237, 1245, 1282, 1300, 1331, 1347, 1350, 1695, 1704, 1705, 2901, 3004, 3007, 3270, 3273, 3311, 3428, 3460, 3461, 3469, 3491, 3504], "permittivity_that_each_adds": [0.01, 0.04, 0.5, 0.38, 0.18, 0.03, 0.12, 0.04, 0.44, 0.02, 0.01, 0.0, 0.01, 0.0, 0.04, 0.26, 0.06, 0.07, 0.17, 0.23, 0.02, 0.0, 0.03, 0.13, 0.01, 0.0, 0.0, 0.11, 0.05, 0.1, 0.03, 0.0, 0.03, 0.04, 0.04, 0.0, 0.0, 0.0, 0.0, 0.01, 0.01, 0.0, 0.0, 0.0, 0.0, 0.0, 0.0, 0.0, 0.0, 0.0, 0.0, 0.0, 0.01, 0.0, 0.0, 0.01, 0.01, 0.03, 0.0, 0.03, 0.02, 0.01, 0.0, 0.04, 0.01, 0.01, 0.01, 0.03, 0.03, 0.0, 0.1, 0.02, 0.01, 0.01, 0.0, 0.0, 0.0, 0.0, 0.0, 0.04, 0.04, 0.0, 0.0, 0.04, 0.02, 0.01, 0.0, 0.01, 0.0, 0.03, 0.0, 0.04, 0.0, 0.0, 0.0, 0.03, 0.01, 0.01, 0.0, 0.02, 0.0, 0.01, 0.0, 0.0, 0.0, 0.01, 0.0], "other_optical_frequencies_cm-1": [52, 95, 100, 115, 121, 134, 158, 182, 203, 213, 262, 346, 350, 408, 504, 543, 612, 766, 793, 820, 840, 890, 924, 970, 996, 1040, 1169, 1227, 1313, 1697, 2901, 3318, 3430, 3453], "highest_polar_longitudinal_frequency_cm-1": 3509}, "structure": {"cell": {"a": 13.612, "b": 7.797, "c": 8.989}, "sites": [["K", "4a", 0, 0.0623, 0], ["K", "8b", 0.2116, 0.4519, 0.0077], ["H", "8b", 0.0776, 0.272, 0.5356], ["H", "8b", 0.1007, 0.2225, 0.7596], ["H", "8b", 0.1601, 0.0484, 0.77], ["H", "8b", 0.2321, 0.2184, 0.2403], ["B", "4a", 0, 0.4779, 0.7421], ["B", "8b", 0.092, 0.2522, 0.3052], ["O", "4a", 0, 0.1685, 0.2745], ["O", "4a", 0, 0.3115, 0.697], ["O", "8b", 0.0882, 0.438, 0.2657], ["O", "8b", 0.1249, 0.2319, 0.4616], ["O", "8b", 0.1592, 0.1672, 0.8077], ["O", "8b", 0.169, 0.1677, 0.2122]], "relaxed_in": "r²SCAN", "starting_structure": "a measured one from the Crystallography Open Database"}, "ground_state": {"method": "r²SCAN", "program": "dft", "energy_above_hull_meV_per_atom": 0, "magnetic_order": "none"}, "notes_on_the_results": {"notes": ["Of the 3.94 that the ions add to the mean permittivity, 0.50 comes from the vibration at 84 cm⁻¹ (kinetic energy 71% K and 24% O), 0.44 from that at 114 cm⁻¹ (83% K and 15% O) and 0.38 from that at 89 cm⁻¹ (82% K and 14% O). The polar vibrations' mean frequency, weighted by what each adds and taken over inverse squares, is 127 cm⁻¹.", "The lowest optical vibration's kinetic energy is 49% O and 42% K, and the highest one's 94% H."], "on_the_method": {"known_error": "In our tests against measurements, in r²SCAN, electronic permittivities of main-group and closed-shell compounds were typically 4% too high (65 crystals), and static ones under 20 were 4% off (85, mostly measured at room temperature), but no tested crystal was molecular or hydrogen-bonded."}}, "run_times": {"this_property": ["r²SCAN DFPT Γ-point phonons, permittivity and Born charges with their ground state (48 atoms, 3×3×3 k-mesh, further k-points of its own for the field's response): 4.8 min on 16 vCPUs (Intel Xeon)."]}}